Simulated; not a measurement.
{"formula": "Ti2Ni9Ir", "space_group": "C2/m", "property": "plasma frequency and Fermi velocity", "method": {"name": "r²SCAN", "program": "The DFT code and BoltzTraP2 26.3.1", "known_error": "In our tests on 28 metals, its plasma frequencies missed the measured ones by 13% in the median and were mostly too high, most of all in the magnets Fe and FeSn, at 1.7 and 2.6 times the measured."}, "notes": ["BoltzTraP2 interpolated the bands from 2886 irreducible k-points. The sums over the Fermi surface are at 300 K, without spin–orbit coupling. The plasma frequency is Drude's, unscreened. All electrons are taken to have one mean free path λ, which isn't calculated. Correlations that make electrons heavier are left out.", "These are the figures of the magnetic order that is given, and can change much with that order."], "caution": "The crystal's structure or ground state is in some doubt; see the notes after the results.", "values": {"plasma_frequency_eV": 2.87, "rms_fermi_velocity_1e5_m_per_s": 2.05, "resistivity_times_mean_free_path_1e-16_ohm_m2": 14.2, "lowest_plasma_frequency_eV": 2.43, "highest_plasma_frequency_eV": 3.32, "resistivity_times_mean_free_path_along_best_axis_1e-16_ohm_m2": 11.2, "resistivity_times_mean_free_path_along_worst_axis_1e-16_ohm_m2": 18.4, "spin_polarisation_of_current_percent": 25}, "structure": {"cell": {"a": 10.721, "b": 3.593, "c": 7.987, "beta": 116.65}, "sites": [["Ti", "4i", 0.4154, 0, 0.7531], ["Ni", "2a", 0, 0, 0], ["Ni", "4i", 0.0863, 0, 0.7567], ["Ni", "4i", 0.1688, 0, 0.504], ["Ni", "4i", 0.2496, 0, 0.2476], ["Ni", "4i", 0.3298, 0, -0.0004], ["Ir", "2d", 0, 0.5, 0.5]], "relaxed_in": "r²SCAN", "starting_structure": "a calculated one from the Alexandria database"}, "ground_state": {"method": "r²SCAN", "program": "dft", "energy_above_hull_meV_per_atom": 54, "magnetic_order": "ferromagnetic", "kind_of_order_is_decided_in_this_method": false}, "notes_on_the_results": {"notes": ["The plasma frequency is 3.32 eV along b, 2.80 at 10° from [101] and 2.43 at 8° from [10−1], with a root mean square of 2.87.", "The resistivity times λ is 11.2 × 10⁻¹⁶ Ω m² along b, 14.7 at 15° from [101] and 18.4 at 3° from [10−1], with a harmonic mean of 14.2.", "The mean plasma frequency is 2.27 eV for the majority spin and 1.76 eV for the minority spin, which add in squares. In these sums the two spins have 0.28 and 0.58 states per eV and atom, with root-mean-square velocities of 2.85 and 1.52 × 10⁵ m/s. With one relaxation time, the current's spin polarisation is 25%, in favour of the majority spin.", "The remaining notes are on the crystal's structure and ground state.", "The magnetic order is undecided, since the lowest states are too close to rank with confidence. DFT often gives a metal weak moments that the real one lacks, so this one's may not be real."]}, "run_times": {"this_property": ["r²SCAN single point with band energies, 17 runs (12 atoms, 735 k-points, spin-polarised): from 34 s (bands at 337 k-points) to 77 s (bands at 320 k-points) on 16 vCPUs (AMD EPYC), summing to 13 min.", "BoltzTraP2, band interpolation and Boltzmann transport, 4 runs (12 atoms): from 9 s (18 bands, 144 irreducible k-points) to 65 s (20 bands, 2,886 irreducible k-points) on 4 vCPUs (AMD EPYC), summing to 98 s.", "Together these used 3.6 vCPU-hours."]}}